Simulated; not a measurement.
{"series": "Ions by the loss of Cl from GeClX2, in the gas", "what_changes": "the ligand X", "about": "These values are gathered from the members' own records, and the series may have further members that aren't given here. A pair of members is compared in the methods that have both. The methods disagree on it if two put it in opposite orders, each by more than any stated margin, and it's otherwise too close to tell if one is within that margin. Signs are counted likewise. A percentage is null where the mean size is within the margin. Agreement between methods doesn't show that they're right.", "quantities": [{"quantity": "the threshold at 0 K of dissociative attachment, with the electron on what is lost, in eV", "methods_and_checks": ["A threshold is the least energy that an electron has to bring for the parts at rest, with no barrier or resonance calculated, and a negative one means that the step gives out energy. Single points in PySCF, in a triple-zeta basis with diffuse functions (quadruple zeta for CCSD(T)), on ωB97X-D3(BJ) structures, with a shared spin–orbit shift and, unless the value is vertical, zero-point energy. A member may never have been made. Each ion has the lowest form that any start reached. Other isomers weren't searched for, and may lie lower. Thresholds of attachment aren't checked against measurements."], "members": [{"member": "e⁻ + GeH2Cl → GeH2 + Cl⁻ (X = H)", "ωB97M-V": -0.61, "PBE0-D3(BJ)": -0.38, "r²SCAN-D4": -0.3, "B2GP-PLYP-D3(BJ)": -0.48, "CCSD(T)": -0.56}, {"member": "e⁻ + GeMe2Cl → GeMe2 + Cl⁻ (X = Me)", "note": "GeMe2 keeps 1 imaginary mode, of up to 65i cm⁻¹, which pushing the atoms that way didn't remove.", "ωB97M-V": -0.48, "PBE0-D3(BJ)": -0.26, "r²SCAN-D4": -0.21, "B2GP-PLYP-D3(BJ)": -0.36, "CCSD(T)": -0.43}, {"member": "e⁻ + GeF2Cl → GeF2 + Cl⁻ (X = F)", "ωB97M-V": -2.03, "PBE0-D3(BJ)": -1.78, "r²SCAN-D4": -1.71, "B2GP-PLYP-D3(BJ)": -1.91, "CCSD(T)": -1.96}, {"member": "e⁻ + GeClBr2 → GeBr2 + Cl⁻ (X = Br)", "ωB97M-V": -1.58, "PBE0-D3(BJ)": -1.39, "r²SCAN-D4": -1.36, "B2GP-PLYP-D3(BJ)": -1.5, "CCSD(T)": -1.54}, {"member": "e⁻ + GeClI2 → GeI2 + Cl⁻ (X = I)", "ωB97M-V": -1.38, "PBE0-D3(BJ)": -1.22, "r²SCAN-D4": -1.19, "B2GP-PLYP-D3(BJ)": -1.32, "CCSD(T)": -1.36}, {"member": "e⁻ + GeCl(NH2)2 → Ge(NH2)2 + Cl⁻ (X = NH2, amido)", "ωB97M-V": -1.61, "PBE0-D3(BJ)": -1.38, "r²SCAN-D4": -1.35, "B2GP-PLYP-D3(BJ)": -1.52, "CCSD(T)": -1.56}, {"member": "e⁻ + GeCl(NMe2)2 → Ge(NMe2)2 + Cl⁻ (X = NMe2, dimethylamido)", "ωB97M-V": -1.39, "PBE0-D3(BJ)": -1.18, "r²SCAN-D4": -1.14, "B2GP-PLYP-D3(BJ)": -1.31}, {"member": "e⁻ + GeCl(OH)2 → Ge(OH)2 + Cl⁻ (X = OH, hydroxo)", "ωB97M-V": -1.8, "PBE0-D3(BJ)": -1.55, "r²SCAN-D4": -1.5, "B2GP-PLYP-D3(BJ)": -1.7, "CCSD(T)": -1.74}], "agreement": {"margin": 0.05, "all methods": {"on_each_member's_sign": {"agree": 8, "disagree": 0}, "on_each_pair's_order": {"agree": 26, "disagree": 0, "too_close_to_tell": 2}}, "PBE0-D3(BJ) against ωB97M-V": {"on_each_member's_sign": {"agree": 8, "disagree": 0}, "on_each_pair's_order": {"agree": 26, "disagree": 0, "too_close_to_tell": 2}, "mean_difference": 0.217, "mean_absolute_difference_as_percent_of_the_mean_size": 16.0, "mean_absolute_difference_in_changes_between_members_as_percent_of_their_mean_size": 5.7}, "r²SCAN-D4 against ωB97M-V": {"on_each_member's_sign": {"agree": 8, "disagree": 0}, "on_each_pair's_order": {"agree": 26, "disagree": 0, "too_close_to_tell": 2}, "mean_difference": 0.265, "mean_absolute_difference_as_percent_of_the_mean_size": 19.5, "mean_absolute_difference_in_changes_between_members_as_percent_of_their_mean_size": 8.6}, "B2GP-PLYP-D3(BJ) against ωB97M-V": {"on_each_member's_sign": {"agree": 8, "disagree": 0}, "on_each_pair's_order": {"agree": 26, "disagree": 0, "too_close_to_tell": 2}, "mean_difference": 0.0975, "mean_absolute_difference_as_percent_of_the_mean_size": 7.2, "mean_absolute_difference_in_changes_between_members_as_percent_of_their_mean_size": 4.6}, "CCSD(T) against ωB97M-V": {"on_each_member's_sign": {"agree": 7, "disagree": 0}, "on_each_pair's_order": {"agree": 20, "disagree": 0, "too_close_to_tell": 1}, "mean_difference": 0.0486, "mean_absolute_difference_as_percent_of_the_mean_size": 3.6, "mean_absolute_difference_in_changes_between_members_as_percent_of_their_mean_size": 2.6}}}, {"quantity": "the threshold at 0 K of dissociative ionisation, in eV", "methods_and_checks": ["A threshold is the least energy that an electron has to bring for the parts at rest, with no barrier or resonance calculated, and a negative one means that the step gives out energy. Single points in PySCF, in a triple-zeta basis with diffuse functions (quadruple zeta for CCSD(T)), on ωB97X-D3(BJ) structures, with a shared spin–orbit shift and, unless the value is vertical, zero-point energy. A member may never have been made. Each ion has the lowest form that any start reached. Other isomers weren't searched for, and may lie lower. The check that follows covers only the members that are marked as within it. On 16 measured thresholds of dissociative ionisation (of halomethanes, three hydrides and three carbonyls), ωB97M-V is off by a mean of 0.25 eV (2.1%), which passes the limit of 3% that was set beforehand, as do its trends."], "members": [{"member": "e⁻ + GeH2Cl → GeH2⁺ (as loosely held pieces) + Cl + 2 e⁻ (X = H)", "note": "GeH2⁺ has 2 stretched or broken Ge–H bonds (2.19 Å) and 1 new H–H contact at a bonding distance (0.77 Å). Without the long bonds, its pieces are Ge (Hirshfeld charge +0.82) and H2 (Hirshfeld charge +0.18). So this value isn't comparable with an intact ion's.", "ωB97M-V": 11.72, "PBE0-D3(BJ)": 11.94, "r²SCAN-D4": 12.17, "B2GP-PLYP-D3(BJ)": 11.77, "CCSD(T)": 11.85}, {"member": "e⁻ + GeMe2Cl → GeMe2⁺ + Cl + 2 e⁻ (X = Me)", "ωB97M-V": 10.94, "PBE0-D3(BJ)": 10.99, "r²SCAN-D4": 11.09, "B2GP-PLYP-D3(BJ)": 10.95, "CCSD(T)": 11.05}, {"member": "e⁻ + GeF2Cl → GeF2⁺ + Cl + 2 e⁻ (X = F)", "ωB97M-V": 13.09, "PBE0-D3(BJ)": 13.16, "r²SCAN-D4": 13.23, "B2GP-PLYP-D3(BJ)": 13.1, "CCSD(T)": 13.16}, {"member": "e⁻ + GeClBr2 → GeBr2⁺ + Cl + 2 e⁻ (X = Br)", "ωB97M-V": 11.64, "PBE0-D3(BJ)": 11.66, "r²SCAN-D4": 11.72, "B2GP-PLYP-D3(BJ)": 11.59, "CCSD(T)": 11.64}, {"member": "e⁻ + GeClI2 → GeI2⁺ (rearranged) + Cl + 2 e⁻ (X = I)", "note": "GeI2⁺ has 1 new I–I contact at a bonding distance (3.13 Å). So this value isn't comparable with an intact ion's.", "ωB97M-V": 11.11, "PBE0-D3(BJ)": 11.11, "r²SCAN-D4": 11.22, "B2GP-PLYP-D3(BJ)": 11.03, "CCSD(T)": 11.09}, {"member": "e⁻ + GeCl(NH2)2 → Ge(NH2)2⁺ + Cl + 2 e⁻ (X = NH2, amido)", "ωB97M-V": 10.66, "PBE0-D3(BJ)": 10.68, "r²SCAN-D4": 10.71, "B2GP-PLYP-D3(BJ)": 10.63, "CCSD(T)": 10.69}, {"member": "e⁻ + GeCl(NMe2)2 → Ge(NMe2)2⁺ + Cl + 2 e⁻ (X = NMe2, dimethylamido)", "ωB97M-V": 9.55, "PBE0-D3(BJ)": 9.55, "r²SCAN-D4": 9.54, "B2GP-PLYP-D3(BJ)": 9.52}, {"member": "e⁻ + GeCl(OH)2 → Ge(OH)2⁺ + Cl + 2 e⁻ (X = OH, hydroxo)", "ωB97M-V": 11.51, "PBE0-D3(BJ)": 11.55, "r²SCAN-D4": 11.59, "B2GP-PLYP-D3(BJ)": 11.49, "CCSD(T)": 11.56}], "agreement": {"margin": 0.05, "all methods": {"on_each_member's_sign": {"agree": 8, "disagree": 0}, "on_each_pair's_order": {"agree": 27, "disagree": 0, "too_close_to_tell": 1}}, "PBE0-D3(BJ) against ωB97M-V": {"on_each_member's_sign": {"agree": 8, "disagree": 0}, "on_each_pair's_order": {"agree": 28, "disagree": 0}, "mean_difference": 0.0525, "mean_absolute_difference_as_percent_of_the_mean_size": 0.5, "mean_absolute_difference_in_changes_between_members_as_percent_of_their_mean_size": 6.1}, "r²SCAN-D4 against ωB97M-V": {"on_each_member's_sign": {"agree": 8, "disagree": 0}, "on_each_pair's_order": {"agree": 28, "disagree": 0}, "mean_difference": 0.131, "mean_absolute_difference_as_percent_of_the_mean_size": 1.2, "mean_absolute_difference_in_changes_between_members_as_percent_of_their_mean_size": 12.1}, "B2GP-PLYP-D3(BJ) against ωB97M-V": {"on_each_member's_sign": {"agree": 8, "disagree": 0}, "on_each_pair's_order": {"agree": 28, "disagree": 0}, "mean_difference": -0.0175, "mean_absolute_difference_as_percent_of_the_mean_size": 0.3, "mean_absolute_difference_in_changes_between_members_as_percent_of_their_mean_size": 4.1}, "CCSD(T) against ωB97M-V": {"on_each_member's_sign": {"agree": 7, "disagree": 0}, "on_each_pair's_order": {"agree": 20, "disagree": 0, "too_close_to_tell": 1}, "mean_difference": 0.0529, "mean_absolute_difference_as_percent_of_the_mean_size": 0.5, "mean_absolute_difference_in_changes_between_members_as_percent_of_their_mean_size": 7.6}}}, {"quantity": "the threshold at 0 K of dissociative attachment, with the electron on what remains, in eV", "methods_and_checks": ["A threshold is the least energy that an electron has to bring for the parts at rest, with no barrier or resonance calculated, and a negative one means that the step gives out energy. Single points in PySCF, in a triple-zeta basis with diffuse functions (quadruple zeta for CCSD(T)), on ωB97X-D3(BJ) structures, with a shared spin–orbit shift and, unless the value is vertical, zero-point energy. A member may never have been made. Each ion has the lowest form that any start reached. Other isomers weren't searched for, and may lie lower. Thresholds of attachment aren't checked against measurements."], "members": [{"member": "e⁻ + GeH2Cl → GeH2⁻ + Cl (X = H)", "ωB97M-V": 1.97, "PBE0-D3(BJ)": 1.98, "r²SCAN-D4": 1.97, "B2GP-PLYP-D3(BJ)": 2.0, "CCSD(T)": 1.9}, {"member": "e⁻ + GeMe2Cl → GeMe2⁻ + Cl (X = Me)", "ωB97M-V": 2.64, "PBE0-D3(BJ)": 2.68, "r²SCAN-D4": 2.67, "B2GP-PLYP-D3(BJ)": 2.65, "CCSD(T)": 2.55}, {"member": "e⁻ + GeF2Cl → GeF2⁻ + Cl (X = F)", "ωB97M-V": 0.85, "PBE0-D3(BJ)": 0.91, "r²SCAN-D4": 0.99, "B2GP-PLYP-D3(BJ)": 0.87, "CCSD(T)": 0.86}, {"member": "e⁻ + GeClBr2 → GeBr2⁻ + Cl (X = Br)", "ωB97M-V": 0.39, "PBE0-D3(BJ)": 0.47, "r²SCAN-D4": 0.52, "B2GP-PLYP-D3(BJ)": 0.41, "CCSD(T)": 0.34}, {"member": "e⁻ + GeClI2 → GeI2⁻ + Cl (X = I)", "ωB97M-V": 0.3, "PBE0-D3(BJ)": 0.4, "r²SCAN-D4": 0.44, "B2GP-PLYP-D3(BJ)": 0.36, "CCSD(T)": 0.27}, {"member": "e⁻ + GeCl(NMe2)2 → Ge(NMe2)2⁻ + Cl (X = NMe2, dimethylamido)", "ωB97M-V": 2.17, "PBE0-D3(BJ)": 2.22, "r²SCAN-D4": 2.25, "B2GP-PLYP-D3(BJ)": 2.2}, {"member": "e⁻ + GeCl(OH)2 → Ge(OH)2⁻ + Cl (X = OH, hydroxo)", "ωB97M-V": 1.75, "PBE0-D3(BJ)": 1.83, "r²SCAN-D4": 1.89, "B2GP-PLYP-D3(BJ)": 1.77, "CCSD(T)": 1.73}], "agreement": {"margin": 0.05, "all methods": {"on_each_member's_sign": {"agree": 7, "disagree": 0}, "on_each_pair's_order": {"agree": 20, "disagree": 0, "too_close_to_tell": 1}}, "PBE0-D3(BJ) against ωB97M-V": {"on_each_member's_sign": {"agree": 7, "disagree": 0}, "on_each_pair's_order": {"agree": 21, "disagree": 0}, "mean_difference": 0.06, "mean_absolute_difference_as_percent_of_the_mean_size": 4.2, "mean_absolute_difference_in_changes_between_members_as_percent_of_their_mean_size": 3.2}, "r²SCAN-D4 against ωB97M-V": {"on_each_member's_sign": {"agree": 7, "disagree": 0}, "on_each_pair's_order": {"agree": 21, "disagree": 0}, "mean_difference": 0.0943, "mean_absolute_difference_as_percent_of_the_mean_size": 6.6, "mean_absolute_difference_in_changes_between_members_as_percent_of_their_mean_size": 6.0}, "B2GP-PLYP-D3(BJ) against ωB97M-V": {"on_each_member's_sign": {"agree": 7, "disagree": 0}, "on_each_pair's_order": {"agree": 20, "disagree": 0, "too_close_to_tell": 1}, "mean_difference": 0.0271, "mean_absolute_difference_as_percent_of_the_mean_size": 1.9, "mean_absolute_difference_in_changes_between_members_as_percent_of_their_mean_size": 1.5}, "CCSD(T) against ωB97M-V": {"on_each_member's_sign": {"agree": 6, "disagree": 0}, "on_each_pair's_order": {"agree": 15, "disagree": 0}, "mean_difference": -0.0417, "mean_absolute_difference_as_percent_of_the_mean_size": 3.4, "mean_absolute_difference_in_changes_between_members_as_percent_of_their_mean_size": 3.9}}}]}